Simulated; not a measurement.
{"formula": "CuZn2InS4", "space_group": "I-42m", "property": "shifts of the vibrations at Γ with pressure", "method": {"name": "harmonic modes at Γ, from force constants by perturbation theory in r²SCAN, in cells with 2% less and more volume, with the shape and atoms relaxed", "program": "The DFT code, with our own scripts for the modes and their slopes", "known_error": "In our tests on 14 insulators without moments, half of 62 measured slopes, all under 10 cm⁻¹ per GPa, were met within 0.4, and nine in ten within 1.1."}, "notes": ["A Grüneisen parameter is −d ln ν/d ln V, and a slope is that times the frequency over the bulk modulus, both at zero pressure and 0 K.", "In our tests, two codes' Grüneisen parameters differed by up to 0.15 for lines above 170 cm⁻¹, and mostly by up to 0.4 for those from 90 to 150, and none under 90 was compared. For a line near 90 cm⁻¹ that pressure softens fast, they were −5.9 and −4.4.", "Polar modes are taken at their transverse frequencies.", "The remaining notes are on the crystal's structure and ground state.", "r²SCAN puts Cu's and Ag's filled d levels too high, so such a compound's gap is typically 0.6 to 1.1 eV too narrow, and can close."], "values": {"highest_mode_slope_cm-1_per_GPa": 6.2, "highest_mode_gruneisen_parameter": 1.4, "least_gruneisen_parameter_of_modes_from_50_cm-1": -0.6, "modes": [{"frequency_cm-1": 83, "symmetry": "E", "allowed_in": "Raman and infrared", "gruneisen_parameter": -0.6, "slope_cm-1_per_GPa": -0.6, "kinetic_energy_and_motion": "Zn 43%, Cu 30%"}, {"frequency_cm-1": 91, "symmetry": "B2", "allowed_in": "Raman and infrared", "gruneisen_parameter": 0.7, "slope_cm-1_per_GPa": 0.8, "kinetic_energy_and_motion": "Cu 53%, In 37%"}, {"frequency_cm-1": 100, "symmetry": "E", "allowed_in": "Raman and infrared", "gruneisen_parameter": 0.1, "slope_cm-1_per_GPa": 0.1, "kinetic_energy_and_motion": "In 36%, Cu 27%, Zn 24%"}, {"frequency_cm-1": 101, "symmetry": "B1", "allowed_in": "Raman", "gruneisen_parameter": 0.2, "slope_cm-1_per_GPa": 0.2, "kinetic_energy_and_motion": "Zn 89%"}, {"frequency_cm-1": 165, "symmetry": "E", "allowed_in": "Raman and infrared", "gruneisen_parameter": 1.6, "slope_cm-1_per_GPa": 3.5, "kinetic_energy_and_motion": "Zn 66%, Cu 23%"}, {"frequency_cm-1": 178, "symmetry": "B2", "allowed_in": "Raman and infrared", "gruneisen_parameter": 1.61, "slope_cm-1_per_GPa": 3.8, "kinetic_energy_and_motion": "Zn 40%, Cu 27%, In 26%"}, {"frequency_cm-1": 257, "symmetry": "B2", "allowed_in": "Raman and infrared", "gruneisen_parameter": 2.03, "slope_cm-1_per_GPa": 6.8, "kinetic_energy_and_motion": "S 65%, Zn 30%; stretches Zn–S"}, {"frequency_cm-1": 262, "symmetry": "E", "allowed_in": "Raman and infrared", "gruneisen_parameter": 1.91, "slope_cm-1_per_GPa": 6.6, "kinetic_energy_and_motion": "S 70%, Zn 20%; stretches Zn–S"}, {"frequency_cm-1": 292, "symmetry": "A1", "allowed_in": "Raman", "gruneisen_parameter": 1.68, "slope_cm-1_per_GPa": 6.4, "kinetic_energy_and_motion": "S 100%; stretches Cu–S"}, {"frequency_cm-1": 294, "symmetry": "E", "allowed_in": "Raman and infrared", "gruneisen_parameter": 2.0, "slope_cm-1_per_GPa": 7.7, "kinetic_energy_and_motion": "S 83%; stretches Zn–S"}, {"frequency_cm-1": 294, "symmetry": "A2", "allowed_in": "neither Raman nor infrared", "gruneisen_parameter": 1.4, "slope_cm-1_per_GPa": 5.4, "kinetic_energy_and_motion": "S 100%; stretches Zn–S"}, {"frequency_cm-1": 318, "symmetry": "E", "allowed_in": "Raman and infrared", "gruneisen_parameter": 1.38, "slope_cm-1_per_GPa": 5.8, "kinetic_energy_and_motion": "S 86%"}, {"frequency_cm-1": 320, "symmetry": "B1", "allowed_in": "Raman", "gruneisen_parameter": 1.66, "slope_cm-1_per_GPa": 7.0, "kinetic_energy_and_motion": "S 89%; stretches Zn–S"}, {"frequency_cm-1": 325, "symmetry": "A1", "allowed_in": "Raman", "gruneisen_parameter": 1.2, "slope_cm-1_per_GPa": 5.1, "kinetic_energy_and_motion": "S 100%"}, {"frequency_cm-1": 337, "symmetry": "B2", "allowed_in": "Raman and infrared", "gruneisen_parameter": 1.4, "slope_cm-1_per_GPa": 6.2, "kinetic_energy_and_motion": "S 89%"}], "bulk_modulus_GPa": 76, "percent_change_of_axes_for_1_percent_of_volume": {"a": 0.34, "c": 0.32}}, "structure": {"cell": {"a": 5.454, "c": 10.958}, "sites": [["Cu", "2a", 0, 0, 0], ["Zn", "4d", 0, 0.5, 0.25], ["In", "2b", 0, 0, 0.5], ["S", "8i", 0.2362, 0.2362, 0.1286]], "relaxed_in": "r²SCAN", "starting_structure": "a calculated one from the Materials Project"}, "ground_state": {"method": "r²SCAN", "program": "dft", "energy_above_hull_meV_per_atom": 5, "magnetic_order": "none"}, "notes_on_the_results": {"notes": ["A separate calculation of its harmonic spectrum, by frozen waves, found no imaginary mode at its own wavevectors."]}, "run_times": {"this_property": ["r²SCAN relaxation in a fixed cell, 5 runs (8 atoms, 245 k-points): from 9 s (1 step) to 20 s (3 steps) on 4 vCPUs (AMD EPYC), summing to 73 s.", "r²SCAN DFPT Γ-point phonons with their ground state, 3 runs (8 atoms, 147 k-points): 18 to 22 s each on 16 vCPUs (AMD EPYC), summing to 58 s.", "Together these used 20 vCPU-minutes."]}}